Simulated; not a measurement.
{"pair": "Ne–In", "atomic_numbers": [10, 49], "series": ["Short-range repulsion between Ne and another atom", "Short-range repulsion between In and another atom"], "about": "The energy of two neutral atoms as they're pushed together, over that of the separate atoms in the same method. It sets how an ion scatters and slows in plasma etching, sputtering and implantation. Each value is that of the lowest electronic state found with the nuclei at rest. A real collision can be too fast to stay in that state, and can eject electrons, and in a solid the neighbours change the last few eV.", "method": "All-electron calculations in PySCF, spin-unrestricted, with scalar relativity (spin-free X2C), Gaussian nuclei, density fitting and no spin–orbit coupling. The basis is Dyall's uncontracted all-electron triple-zeta one, to which we added even-tempered diffuse functions, and d and f functions in its gaps. It has no counterpoise correction. Of the functionals, r²SCAN is the main one, and only ωB97M-V has a term for dispersion.", "search": "At each distance r²SCAN searched the spins and the numbers of filled σ, π, δ and φ orbitals, in the like double-zeta basis, with real orbitals and the symmetry C2v. It moved one electron at a time, tried the neighbouring distances' configurations and orbitals, and tried opposite spins on the two atoms. The other methods ranked up to twelve of its configurations within 2 eV of its lowest, in that basis. Its own lowest few and each of theirs were then run in the triple-zeta basis, where each method gives its lowest. They all start from r²SCAN's orbitals, so they can miss a state that it puts higher or lacks, as where Hartree–Fock would part the two spins further, or slide into another of the same symmetry. No solution's stability was tested, so one may be a saddle point, and too high. For each free atom, up to eight within 2 eV were run in every method. A d-block atom was also run from every high-spin filling of its s and d orbitals, and of their hybrids. Under about 100 eV, Hartree–Fock then made a like search of its own for the pair, and gives the lower of its two results. MP2 and CCSD(T) weren't run on that search's states.", "correlated_methods": "CCSD(T) is unrestricted MP2 in the triple-zeta basis, plus the difference between CCSD(T) and MP2 in the double-zeta one, without its highest empty orbitals. For the pair it's the lowest over the configurations that are lowest in r²SCAN, ωB97M-V or MP2. A run with an amplitude over 0.6 has broken down, and isn't counted, for the pair or for an atom. CCSD(T) also needs the same Hartree–Fock determinant in both bases. So under 100 eV it isn't given where a jump in the difference between their MP2 correlation energies suggests otherwise, as at about 0.2% of points. MP2 and CCSD(T) correlate the outer 29 of the 59 electrons, and are given only at distances where a gap still lies between those and the rest. In MP2 tests of four heavy pairs that freeze shallow shells, that raised the repulsion by up to 4% at 20 to 110 eV, and by up to 16% at a few eV.", "formulas": "ZBL, Kr–C and Molière aren't calculations of this pair. They're the general screened Coulomb formulas that simulators of sputtering and implantation use, with the last two on Firsov's screening length, as in SDTrimSP's manual (Mutzke et al., report IPP 2019-02).", "numerical_checks": "A sample of 89 pairs was searched again, about twice as widely. Atoms with open d shells are the hardest to search, and there is one such atom in 39 of those pairs, and two in 14. Of the sample's 1845 distances, the second search was over 0.05 eV lower at 5 (at worst by 0.08 eV, for Mg–La at 2.2 Å, or 4% of its energy of 2.11 eV), and the first at 4 (at worst by 0.12 eV, for Br–Zr at 2 Å, or 7.1% of its energy of -1.67 eV). At 24 test geometries of 12 pairs, a much finer grid, exact integrals on the same density, and dropping fewer nearly dependent functions each moved r²SCAN's repulsion by at most 0.004 eV, and at most 0.7%.", "lab_check": "This sort of pair hasn't been checked against measurements, which we have only for pairs of noble gases. Pairs of noble gases missed our check against 26 curves of 14 pairs, which were fitted to the scattering of fast beams between 1954 and 1974, and mostly come from one review (Leonas, Sov. Phys. Usp. 15, 266 (1973)). At the middles of those curves, from 0.4 to 78 eV, r²SCAN's closest approach is off by a mean 5.4% (the mark was 5%, the signed mean is +3.7% and the worst 13%), CCSD(T)'s by 5.4% and the ZBL formula's by 9.7%. In its changes between pairs, of a mean 0.61 Å, r²SCAN is off by 21% (the mark was a third), with the right sign in 219 of the 222 over 0.1 Å.", "free_atoms_in_r²SCAN": {"Ne": {"spin": 0, "highest_filled_level_eV": -13.97}, "In": {"spin": 1, "highest_filled_level_eV": -3.06}}, "energies_eV": [{"distance_Å": 0.2, "r²SCAN": 8996.5, "LDA": 8981.2, "PBE0": 8993.8, "ωB97M-V": 8997.4, "Hartree–Fock": 9005.7, "MP2": 9002.8, "CCSD(T)": 9003.2, "ZBL": 8957.2, "Kr–C": 8783.5, "Molière": 8525.1}, {"distance_Å": 0.25, "r²SCAN": 5533.8, "LDA": 5521.4, "PBE0": 5531.7, "ωB97M-V": 5534.5, "Hartree–Fock": 5540.3, "MP2": 5537.5, "CCSD(T)": 5537.8, "ZBL": 5546.2, "Kr–C": 5480.3, "Molière": 5430.7}, {"distance_Å": 0.3, "r²SCAN": 3635.9, "LDA": 3624.9, "PBE0": 3634.4, "ωB97M-V": 3636.8, "Hartree–Fock": 3642.2, "MP2": 3638.8, "CCSD(T)": 3639.2, "ZBL": 3633.1, "Kr–C": 3618.1, "Molière": 3694.2}, {"distance_Å": 0.35, "r²SCAN": 2530.2, "LDA": 2520.0, "PBE0": 2529.0, "ωB97M-V": 2531.2, "Hartree–Fock": 2537.2, "MP2": 2532.9, "CCSD(T)": 2533.6, "ZBL": 2481.5, "Kr–C": 2486.1, "Molière": 2630.7}, {"distance_Å": 0.4, "r²SCAN": 1822.5, "LDA": 1814.2, "PBE0": 1821.7, "ωB97M-V": 1823.8, "Hartree–Fock": 1828.4, "MP2": 1825.4, "CCSD(T)": 1825.7, "ZBL": 1751.1, "Kr–C": 1760.9, "Molière": 1935.7}, {"distance_Å": 0.45, "r²SCAN": 1324.9, "LDA": 1317.8, "PBE0": 1324.0, "ωB97M-V": 1325.9, "Hartree–Fock": 1328.9, "MP2": 1327.1, "CCSD(T)": 1327.0, "ZBL": 1268.7, "Kr–C": 1277.7, "Molière": 1458.6}, {"distance_Å": 0.5, "r²SCAN": 973.0, "LDA": 966.6, "PBE0": 972.1, "ωB97M-V": 973.6, "Hartree–Fock": 976.1, "MP2": 974.7, "CCSD(T)": 974.6, "ZBL": 939.2, "Kr–C": 945.9, "Molière": 1118.8}, {"distance_Å": 0.6, "r²SCAN": 549.5, "LDA": 544.5, "PBE0": 548.9, "ωB97M-V": 550.1, "Hartree–Fock": 553.1, "MP2": 550.9, "CCSD(T)": 551.0, "ZBL": 541.9, "Kr–C": 544.0, "Molière": 683.4}, {"distance_Å": 0.7, "r²SCAN": 329.2, "LDA": 325.4, "PBE0": 328.7, "ωB97M-V": 329.7, "Hartree–Fock": 331.8, "MP2": 330.3, "CCSD(T)": 330.3, "ZBL": 329.3, "Kr–C": 329.2, "Molière": 432.0}, {"distance_Å": 0.8, "r²SCAN": 207.7, "LDA": 204.6, "PBE0": 207.3, "ωB97M-V": 208.2, "Hartree–Fock": 209.7, "MP2": 208.5, "CCSD(T)": 208.5, "ZBL": 208.0, "Kr–C": 207.1, "Molière": 279.4}, {"distance_Å": 0.9, "r²SCAN": 135.5, "LDA": 132.9, "PBE0": 135.3, "ωB97M-V": 136.2, "Hartree–Fock": 137.4, "MP2": 136.0, "CCSD(T)": 136.4, "ZBL": 135.3, "Kr–C": 134.2, "Molière": 183.8}, {"distance_Å": 1.0, "r²SCAN": 88.18, "LDA": 86.09, "PBE0": 88.1, "ωB97M-V": 88.78, "Hartree–Fock": 89.79, "MP2": 88.5, "CCSD(T)": 88.88, "ZBL": 90.17, "Kr–C": 88.95, "Molière": 122.5}, {"distance_Å": 1.1, "r²SCAN": 56.05, "LDA": 54.19, "PBE0": 55.92, "ωB97M-V": 56.3, "Hartree–Fock": 57.45, "MP2": 56.14, "CCSD(T)": 56.34, "ZBL": 61.32, "Kr–C": 60.04, "Molière": 82.42}, {"distance_Å": 1.2, "r²SCAN": 35.35, "LDA": 33.98, "PBE0": 35.33, "ωB97M-V": 35.59, "Hartree–Fock": 36.29, "MP2": 35.46, "CCSD(T)": 35.55, "ZBL": 42.45, "Kr–C": 41.09, "Molière": 55.95}, {"distance_Å": 1.3, "r²SCAN": 22.4, "LDA": 21.37, "PBE0": 22.46, "ωB97M-V": 22.63, "Hartree–Fock": 23.08, "MP2": 22.54, "CCSD(T)": 22.58, "ZBL": 29.85, "Kr–C": 28.43, "Molière": 38.24}, {"distance_Å": 1.4, "r²SCAN": 14.33, "LDA": 13.54, "PBE0": 14.44, "ωB97M-V": 14.55, "Hartree–Fock": 14.87, "MP2": 14.49, "CCSD(T)": 14.5, "ZBL": 21.3, "Kr–C": 19.85, "Molière": 26.29}, {"distance_Å": 1.5, "r²SCAN": 9.284, "LDA": 8.655, "PBE0": 9.414, "ωB97M-V": 9.477, "Hartree–Fock": 9.752, "MP2": 9.461, "CCSD(T)": 9.453, "ZBL": 15.4, "Kr–C": 13.96, "Molière": 18.17}, {"distance_Å": 1.6, "r²SCAN": 6.094, "LDA": 5.584, "PBE0": 6.237, "ωB97M-V": 6.268, "Hartree–Fock": 6.526, "MP2": 6.28, "CCSD(T)": 6.266, "ZBL": 11.27, "Kr–C": 9.872, "Molière": 12.62}, {"distance_Å": 1.8, "r²SCAN": 2.729, "LDA": 2.371, "PBE0": 2.868, "ωB97M-V": 2.862, "Hartree–Fock": 3.119, "MP2": 2.91, "CCSD(T)": 2.898, "ZBL": 6.243, "Kr–C": 5.008, "Molière": 6.149}, {"distance_Å": 2.0, "r²SCAN": 1.27, "LDA": 1.004, "PBE0": 1.386, "ωB97M-V": 1.366, "Hartree–Fock": 1.614, "MP2": 1.423, "CCSD(T)": 1.421, "ZBL": 3.594, "Kr–C": 2.578, "Molière": 3.035}, {"distance_Å": 2.2, "r²SCAN": 0.6, "LDA": 0.399, "PBE0": 0.688, "ωB97M-V": 0.665, "Hartree–Fock": 0.883, "MP2": 0.715, "CCSD(T)": 0.72, "ZBL": 2.136, "Kr–C": 1.342, "Molière": 1.513}, {"distance_Å": 2.4, "r²SCAN": 0.279, "LDA": 0.128, "PBE0": 0.342, "ωB97M-V": 0.32, "Hartree–Fock": 0.498, "MP2": 0.357, "CCSD(T)": 0.367, "ZBL": 1.302, "Kr–C": 0.704, "Molière": 0.76}, {"distance_Å": 2.6, "r²SCAN": 0.123, "LDA": 0.011, "PBE0": 0.165, "ωB97M-V": 0.147, "Hartree–Fock": 0.284, "MP2": 0.173, "CCSD(T)": 0.183, "ZBL": 0.811, "Kr–C": 0.373, "Molière": 0.385}, {"distance_Å": 2.8, "r²SCAN": 0.048, "LDA": -0.034, "PBE0": 0.075, "ωB97M-V": 0.06, "Hartree–Fock": 0.162, "MP2": 0.077, "CCSD(T)": 0.087, "ZBL": 0.513, "Kr–C": 0.198, "Molière": 0.196}, {"distance_Å": 3.0, "r²SCAN": 0.013, "LDA": -0.046, "PBE0": 0.03, "ωB97M-V": 0.018, "Hartree–Fock": 0.092, "MP2": 0.029, "CCSD(T)": 0.037, "ZBL": 0.329, "Kr–C": 0.106, "Molière": 0.1}], "closest_approach": {"about": "The turning point of a head-on collision with that energy in the centre-of-mass frame, by interpolating each method's energies.", "values": [{"energy_eV": 1, "distance_Å": {"r²SCAN": 2.064, "LDA": 2.001, "PBE0": 2.093, "ωB97M-V": 2.086, "Hartree–Fock": 2.158, "MP2": 2.102, "CCSD(T)": 2.103, "ZBL": 2.511, "Kr–C": 2.291, "Molière": 2.32}, "formulas'_errors_in_%_of_r²SCAN's_distance": {"ZBL": 21.7, "Kr–C": 11.0, "Molière": 12.4}, "of_the_methods_but_Hartree–Fock": {"spread_in_%_of_r²SCAN's_distance": 4.9, "against_ZBL": "all stop the atoms closer together"}}, {"energy_eV": 3, "distance_Å": {"r²SCAN": 1.776, "LDA": 1.745, "PBE0": 1.788, "ωB97M-V": 1.788, "Hartree–Fock": 1.811, "MP2": 1.792, "CCSD(T)": 1.791, "ZBL": 2.068, "Kr–C": 1.954, "Molière": 2.003}, "formulas'_errors_in_%_of_r²SCAN's_distance": {"ZBL": 16.5, "Kr–C": 10.0, "Molière": 12.8}, "of_the_methods_but_Hartree–Fock": {"spread_in_%_of_r²SCAN's_distance": 2.7, "against_ZBL": "all stop the atoms closer together"}}, {"energy_eV": 10, "distance_Å": {"r²SCAN": 1.483, "LDA": 1.467, "PBE0": 1.486, "ωB97M-V": 1.487, "Hartree–Fock": 1.494, "MP2": 1.487, "CCSD(T)": 1.487, "ZBL": 1.639, "Kr–C": 1.596, "Molière": 1.664}, "formulas'_errors_in_%_of_r²SCAN's_distance": {"ZBL": 10.6, "Kr–C": 7.7, "Molière": 12.2}, "of_the_methods_but_Hartree–Fock": {"spread_in_%_of_r²SCAN's_distance": 1.3, "against_ZBL": "all stop the atoms closer together"}}, {"energy_eV": 30, "distance_Å": {"r²SCAN": 1.236, "LDA": 1.227, "PBE0": 1.236, "ωB97M-V": 1.238, "Hartree–Fock": 1.242, "MP2": 1.237, "CCSD(T)": 1.237, "ZBL": 1.299, "Kr–C": 1.285, "Molière": 1.365}, "formulas'_errors_in_%_of_r²SCAN's_distance": {"ZBL": 5.1, "Kr–C": 4.0, "Molière": 10.4}, "of_the_methods_but_Hartree–Fock": {"spread_in_%_of_r²SCAN's_distance": 0.9, "against_ZBL": "all stop the atoms closer together"}}, {"energy_eV": 100, "distance_Å": {"r²SCAN": 0.971, "LDA": 0.966, "PBE0": 0.971, "ωB97M-V": 0.973, "Hartree–Fock": 0.975, "MP2": 0.972, "CCSD(T)": 0.973, "ZBL": 0.974, "Kr–C": 0.971, "Molière": 1.051}, "formulas'_errors_in_%_of_r²SCAN's_distance": {"ZBL": 0.3, "Kr–C": 0.0, "Molière": 8.2}, "of_the_methods_but_Hartree–Fock": {"spread_in_%_of_r²SCAN's_distance": 0.7, "against_ZBL": "all stop the atoms closer together"}}, {"energy_eV": 300, "distance_Å": {"r²SCAN": 0.719, "LDA": 0.717, "PBE0": 0.719, "ωB97M-V": 0.72, "Hartree–Fock": 0.721, "MP2": 0.72, "CCSD(T)": 0.72, "ZBL": 0.72, "Kr–C": 0.719, "Molière": 0.783}, "formulas'_errors_in_%_of_r²SCAN's_distance": {"ZBL": 0.0, "Kr–C": 0.0, "Molière": 8.9}, "of_the_methods_but_Hartree–Fock": {"spread_in_%_of_r²SCAN's_distance": 0.5, "against_ZBL": "they disagree on the sign"}}, {"energy_eV": 1000, "distance_Å": {"r²SCAN": 0.4955, "LDA": 0.4944, "PBE0": 0.4953, "ωB97M-V": 0.4956, "Hartree–Fock": 0.496, "MP2": 0.4958, "CCSD(T)": 0.4958, "ZBL": 0.4893, "Kr–C": 0.4905, "Molière": 0.522}, "formulas'_errors_in_%_of_r²SCAN's_distance": {"ZBL": -1.2, "Kr–C": -1.0, "Molière": 5.4}, "of_the_methods_but_Hartree–Fock": {"spread_in_%_of_r²SCAN's_distance": 0.3, "against_ZBL": "all stop the atoms farther apart"}}, {"energy_eV": 3000, "distance_Å": {"r²SCAN": 0.3258, "LDA": 0.3253, "PBE0": 0.3257, "ωB97M-V": 0.3258, "Hartree–Fock": 0.3261, "MP2": 0.3259, "CCSD(T)": 0.3259, "ZBL": 0.3245, "Kr–C": 0.3244, "Molière": 0.33}, "formulas'_errors_in_%_of_r²SCAN's_distance": {"ZBL": -0.4, "Kr–C": -0.4, "Molière": 1.3}, "of_the_methods_but_Hartree–Fock": {"spread_in_%_of_r²SCAN's_distance": 0.2, "against_ZBL": "all stop the atoms farther apart"}}]}, "momentum_transfer_cross_section": {"about": "The classical scattering integral of 1 − cos θ over the impact area, at that energy in the centre-of-mass frame, by our own quadrature. A calculated curve counts only where it's positive, so the pair's attraction is left out. The nuclear stopping is the energy that the moving atom loses to one at rest, integrated over the impact area, and so is that area times half its loss in a head-on collision. It's for the elements' mean masses, and leaves out electronic stopping.", "values": [{"energy_eV": 100, "area_Å²": {"r²SCAN": 3.46, "LDA": 3.42, "PBE0": 3.45, "ωB97M-V": 3.46, "Hartree–Fock": 3.48, "MP2": 3.46, "CCSD(T)": 3.46, "ZBL": 3.57, "Kr–C": 3.54, "Molière": 4.1}, "formulas'_errors_in_%_of_r²SCAN's_area": {"ZBL": 3.2, "Kr–C": 2.5, "Molière": 18.5}, "nuclear_stopping": {"Ne on In": {"energy_in_the_laboratory_eV": 118, "eV_Å²": {"r²SCAN": 103.0, "ZBL": 107.0}}, "In on Ne": {"energy_in_the_laboratory_eV": 669, "eV_Å²": {"r²SCAN": 588.0, "ZBL": 607.0}}}}, {"energy_eV": 300, "area_Å²": {"r²SCAN": 2.03, "LDA": 2.01, "PBE0": 2.03, "ωB97M-V": 2.03, "Hartree–Fock": 2.04, "MP2": 2.03, "CCSD(T)": 2.03, "ZBL": 2.02, "Kr–C": 2.01, "Molière": 2.39}, "formulas'_errors_in_%_of_r²SCAN's_area": {"ZBL": -0.6, "Kr–C": -0.7, "Molière": 17.7}, "nuclear_stopping": {"Ne on In": {"energy_in_the_laboratory_eV": 353, "eV_Å²": {"r²SCAN": 182.0, "ZBL": 181.0}}, "In on Ne": {"energy_in_the_laboratory_eV": 2007, "eV_Å²": {"r²SCAN": 1040.0, "ZBL": 1030.0}}}}, {"energy_eV": 1000, "area_Å²": {"r²SCAN": 0.993, "LDA": 0.988, "PBE0": 0.992, "ωB97M-V": 0.993, "Hartree–Fock": 0.996, "MP2": 0.994, "CCSD(T)": 0.994, "ZBL": 0.977, "Kr–C": 0.981, "Molière": 1.14}, "formulas'_errors_in_%_of_r²SCAN's_area": {"ZBL": -1.6, "Kr–C": -1.2, "Molière": 15.1}, "nuclear_stopping": {"Ne on In": {"energy_in_the_laboratory_eV": 1176, "eV_Å²": {"r²SCAN": 297.0, "ZBL": 292.0}}, "In on Ne": {"energy_in_the_laboratory_eV": 6690, "eV_Å²": {"r²SCAN": 1690.0, "ZBL": 1660.0}}}}, {"energy_eV": 3000, "area_Å²": {"r²SCAN": 0.466, "LDA": 0.464, "PBE0": 0.466, "ωB97M-V": 0.466, "Hartree–Fock": 0.467, "MP2": 0.466, "CCSD(T)": 0.466, "ZBL": 0.454, "Kr–C": 0.456, "Molière": 0.495}, "formulas'_errors_in_%_of_r²SCAN's_area": {"ZBL": -2.5, "Kr–C": -2.1, "Molière": 6.4}, "nuclear_stopping": {"Ne on In": {"energy_in_the_laboratory_eV": 3527, "eV_Å²": {"r²SCAN": 418.0, "ZBL": 407.0}}, "In on Ne": {"energy_in_the_laboratory_eV": 20069, "eV_Å²": {"r²SCAN": 2380.0, "ZBL": 2320.0}}}}]}, "electronic_states": {"about": "In r²SCAN. The screening is the energy as a share of the bare nuclei's repulsion. The spin is the excess of electrons with one spin over those with the other, or 2S. Where S² is well over S(S + 1), the determinant mixes several spin states, and its spin needn't be the true ground state's. Other methods' spins are given where their lowest configuration's differs. A dipole is positive if the second atom's end is. The next configuration's energy is over the lowest's, and is given only where one that was run lies within 1 eV. It has to differ in its numbers of σ, π, δ or φ electrons, or of doubly filled orbitals.", "values": [{"distance_Å": 0.2, "screening": 0.255, "electrons": "24 σ, 27 π, 8 δ", "spin": 1, "S²": 0.76, "highest_filled_level_eV": -6.27, "dipole_D": -1.81, "starts_tried": 5}, {"distance_Å": 0.25, "screening": 0.196, "electrons": "24 σ, 27 π, 8 δ", "spin": 1, "S²": 0.76, "highest_filled_level_eV": -6.16, "dipole_D": -2.44, "next_configuration_eV": 0.98, "starts_tried": 6}, {"distance_Å": 0.3, "screening": 0.155, "electrons": "24 σ, 27 π, 8 δ", "spin": 1, "S²": 0.76, "highest_filled_level_eV": -5.97, "dipole_D": -2.99, "next_configuration_eV": 0.86, "starts_tried": 6}, {"distance_Å": 0.35, "screening": 0.126, "electrons": "24 σ, 27 π, 8 δ", "spin": 1, "S²": 0.76, "highest_filled_level_eV": -5.44, "dipole_D": -3.74, "starts_tried": 11}, {"distance_Å": 0.4, "screening": 0.103, "electrons": "25 σ, 26 π, 8 δ", "spin": 3, "S²": 3.76, "highest_filled_level_eV": -5.22, "dipole_D": 0.3, "next_configuration_eV": 0.66, "starts_tried": 11}, {"distance_Å": 0.45, "screening": 0.0845, "electrons": "25 σ, 26 π, 8 δ", "spin": 3, "S²": 3.76, "highest_filled_level_eV": -5.33, "dipole_D": 1.11, "next_configuration_eV": 0.73, "starts_tried": 10}, {"distance_Å": 0.5, "screening": 0.069, "electrons": "24 σ, 27 π, 8 δ", "spin": 1, "S²": 0.76, "highest_filled_level_eV": -4.21, "dipole_D": -0.95, "spin_in_other_methods": {"Hartree–Fock": 3}, "next_configuration_eV": 0.59, "starts_tried": 9}, {"distance_Å": 0.6, "screening": 0.0467, "electrons": "24 σ, 27 π, 8 δ", "spin": 1, "S²": 0.76, "highest_filled_level_eV": -4.11, "dipole_D": -0.7, "next_configuration_eV": 0.86, "starts_tried": 9}, {"distance_Å": 0.7, "screening": 0.0327, "electrons": "24 σ, 27 π, 8 δ", "spin": 1, "S²": 0.76, "highest_filled_level_eV": -3.85, "dipole_D": -0.81, "next_configuration_eV": 0.53, "starts_tried": 9}, {"distance_Å": 0.8, "screening": 0.0236, "electrons": "24 σ, 27 π, 8 δ", "spin": 1, "S²": 0.76, "highest_filled_level_eV": -3.64, "dipole_D": -1.06, "spin_in_other_methods": {"Hartree–Fock": 3}, "next_configuration_eV": 0.26, "starts_tried": 11}, {"distance_Å": 0.9, "screening": 0.0173, "electrons": "25 σ, 26 π, 8 δ", "spin": 3, "S²": 3.76, "highest_filled_level_eV": -3.6, "dipole_D": -4.44, "next_configuration_eV": 0.87, "starts_tried": 13}, {"distance_Å": 1.0, "screening": 0.0125, "electrons": "25 σ, 26 π, 8 δ", "spin": 3, "S²": 3.75, "highest_filled_level_eV": -3.92, "dipole_D": -3.51, "spin_in_other_methods": {"LDA": 1}, "next_configuration_eV": 0.43, "starts_tried": 13}, {"distance_Å": 1.1, "screening": 0.00874, "electrons": "26 σ, 25 π, 8 δ", "spin": 1, "S²": 0.76, "highest_filled_level_eV": -3.33, "dipole_D": -4.36, "starts_tried": 13}, {"distance_Å": 1.2, "screening": 0.00601, "electrons": "26 σ, 25 π, 8 δ", "spin": 1, "S²": 0.76, "highest_filled_level_eV": -3.07, "dipole_D": -3.97, "starts_tried": 9}, {"distance_Å": 1.3, "screening": 0.00413, "electrons": "26 σ, 25 π, 8 δ", "spin": 1, "S²": 0.76, "highest_filled_level_eV": -2.95, "dipole_D": -3.7, "starts_tried": 9}, {"distance_Å": 1.4, "screening": 0.00284, "electrons": "26 σ, 25 π, 8 δ", "spin": 1, "S²": 0.76, "highest_filled_level_eV": -2.88, "dipole_D": -3.46, "starts_tried": 7}, {"distance_Å": 1.5, "screening": 0.00197, "electrons": "26 σ, 25 π, 8 δ", "spin": 1, "S²": 0.76, "highest_filled_level_eV": -2.85, "dipole_D": -3.22, "starts_tried": 7}, {"distance_Å": 1.6, "screening": 0.00138, "electrons": "26 σ, 25 π, 8 δ", "spin": 1, "S²": 0.76, "highest_filled_level_eV": -2.84, "dipole_D": -2.97, "starts_tried": 6}, {"distance_Å": 1.8, "screening": 0.000696, "electrons": "26 σ, 25 π, 8 δ", "spin": 1, "S²": 0.76, "highest_filled_level_eV": -2.84, "dipole_D": -2.41, "starts_tried": 6}, {"distance_Å": 2.0, "screening": 0.00036, "electrons": "26 σ, 25 π, 8 δ", "spin": 1, "S²": 0.76, "highest_filled_level_eV": -2.87, "dipole_D": -1.86, "starts_tried": 6}, {"distance_Å": 2.2, "screening": 0.000187, "electrons": "26 σ, 25 π, 8 δ", "spin": 1, "S²": 0.76, "highest_filled_level_eV": -2.91, "dipole_D": -1.36, "next_configuration_eV": 0.93, "starts_tried": 6}, {"distance_Å": 2.4, "screening": 9.5e-05, "electrons": "26 σ, 25 π, 8 δ", "spin": 1, "S²": 0.76, "highest_filled_level_eV": -2.95, "dipole_D": -0.96, "next_configuration_eV": 0.69, "starts_tried": 6}, {"distance_Å": 2.6, "screening": 4.54e-05, "electrons": "26 σ, 25 π, 8 δ", "spin": 1, "S²": 0.76, "highest_filled_level_eV": -2.98, "dipole_D": -0.66, "next_configuration_eV": 0.49, "starts_tried": 6}, {"distance_Å": 2.8, "screening": 1.89e-05, "electrons": "26 σ, 25 π, 8 δ", "spin": 1, "S²": 0.76, "highest_filled_level_eV": -3.0, "dipole_D": -0.44, "next_configuration_eV": 0.33, "starts_tried": 6}, {"distance_Å": 3.0, "screening": 5.32e-06, "electrons": "26 σ, 25 π, 8 δ", "spin": 1, "S²": 0.76, "highest_filled_level_eV": -3.02, "dipole_D": -0.28, "next_configuration_eV": 0.22, "starts_tried": 6}]}, "convergence_with_the_basis": [{"distance_Å": 0.35, "r²SCAN_eV": {"double_zeta": 2556.6, "triple_zeta": 2530.2, "quadruple_zeta": 2526.6}, "triple_over_quadruple_in_%": 0.1}, {"distance_Å": 0.7, "r²SCAN_eV": {"double_zeta": 334.5, "triple_zeta": 329.2, "quadruple_zeta": 328.4}, "triple_over_quadruple_in_%": 0.3}, {"distance_Å": 1.2, "r²SCAN_eV": {"double_zeta": 35.67, "triple_zeta": 35.35, "quadruple_zeta": 35.31}, "triple_over_quadruple_in_%": 0.1}, {"distance_Å": 1.8, "r²SCAN_eV": {"double_zeta": 2.772, "triple_zeta": 2.729, "quadruple_zeta": 2.722}, "triple_over_quadruple_in_%": 0.3}], "against_VASP": {"about": "How close VASP's PAW files can come. These are other runs than those above: r²SCAN without spin and with Fermi smearing of 0.3 eV, for the pair and its atoms, so that both codes treat spin and occupations alike. The values are free energies. VASP had its PBE-made files, a cubic box of 11 Å and the stated cutoff. Its error is against PySCF with all electrons, and includes those of its frozen cores, its overlapping spheres, its cutoff and its box, and that of PySCF's basis. The box's reached 3.5% in tests with Cs, at 3 eV. VASP's error is given as a percentage only where the all-electron repulsion is over 3 eV. A null is a run that didn't converge or finish, as VASP's may not where its spheres overlap far.", "values": [{"distance_Å": 0.8, "all_electrons_eV": 207.8, "VASP_eV": {"Ne and In at 400 eV": 77.77, "Ne and In_d at 400 eV": 120.4, "Ne_GW and In_sv_GW at 900 eV": 257.4}, "error_in_%": {"Ne and In at 400 eV": -62.6, "Ne and In_d at 400 eV": -42.1, "Ne_GW and In_sv_GW at 900 eV": 23.9}}, {"distance_Å": 0.9, "all_electrons_eV": 136.1, "VASP_eV": {"Ne and In at 400 eV": 49.48, "Ne and In_d at 400 eV": 71.18, "Ne_GW and In_sv_GW at 900 eV": 150.8}, "error_in_%": {"Ne and In at 400 eV": -63.7, "Ne and In_d at 400 eV": -47.7, "Ne_GW and In_sv_GW at 900 eV": 10.8}}, {"distance_Å": 1.0, "all_electrons_eV": 88.56, "VASP_eV": {"Ne and In at 400 eV": 31.37, "Ne and In_d at 400 eV": 44.76, "Ne_GW and In_sv_GW at 900 eV": 90.36}, "error_in_%": {"Ne and In at 400 eV": -64.6, "Ne and In_d at 400 eV": -49.5, "Ne_GW and In_sv_GW at 900 eV": 2.0}}, {"distance_Å": 1.1, "all_electrons_eV": 56.13, "VASP_eV": {"Ne and In at 400 eV": 20.47, "Ne and In_d at 400 eV": 30.82, "Ne_GW and In_sv_GW at 900 eV": 55.69}, "error_in_%": {"Ne and In at 400 eV": -63.5, "Ne and In_d at 400 eV": -45.1, "Ne_GW and In_sv_GW at 900 eV": -0.8}}, {"distance_Å": 1.2, "all_electrons_eV": 35.41, "VASP_eV": {"Ne and In at 400 eV": 14.25, "Ne and In_d at 400 eV": 22.69, "Ne_GW and In_sv_GW at 900 eV": 35.08}, "error_in_%": {"Ne and In at 400 eV": -59.8, "Ne and In_d at 400 eV": -35.9, "Ne_GW and In_sv_GW at 900 eV": -0.9}}, {"distance_Å": 1.3, "all_electrons_eV": 22.46, "VASP_eV": {"Ne and In at 400 eV": 10.77, "Ne and In_d at 400 eV": 17.09, "Ne_GW and In_sv_GW at 900 eV": 22.45}, "error_in_%": {"Ne and In at 400 eV": -52.1, "Ne and In_d at 400 eV": -23.9, "Ne_GW and In_sv_GW at 900 eV": 0.0}}, {"distance_Å": 1.4, "all_electrons_eV": 14.39, "VASP_eV": {"Ne and In at 400 eV": 8.623, "Ne and In_d at 400 eV": 12.64, "Ne_GW and In_sv_GW at 900 eV": 14.53}, "error_in_%": {"Ne and In at 400 eV": -40.1, "Ne and In_d at 400 eV": -12.1, "Ne_GW and In_sv_GW at 900 eV": 0.9}}, {"distance_Å": 1.5, "all_electrons_eV": 9.344, "VASP_eV": {"Ne and In at 400 eV": 7.01, "Ne and In_d at 400 eV": 9.033, "Ne_GW and In_sv_GW at 900 eV": 9.473}, "error_in_%": {"Ne and In at 400 eV": -25.0, "Ne and In_d at 400 eV": -3.3, "Ne_GW and In_sv_GW at 900 eV": 1.4}}, {"distance_Å": 1.6, "all_electrons_eV": 6.157, "VASP_eV": {"Ne and In at 400 eV": 5.547, "Ne and In_d at 400 eV": 6.245, "Ne_GW and In_sv_GW at 900 eV": 6.238}, "error_in_%": {"Ne and In at 400 eV": -9.9, "Ne and In_d at 400 eV": 1.4, "Ne_GW and In_sv_GW at 900 eV": 1.3}}, {"distance_Å": 1.8, "all_electrons_eV": 2.797, "VASP_eV": {"Ne and In at 400 eV": 2.975, "Ne and In_d at 400 eV": 2.895, "Ne_GW and In_sv_GW at 900 eV": 2.819}}, {"distance_Å": 2.0, "all_electrons_eV": 1.344, "VASP_eV": {"Ne and In at 400 eV": 1.36, "Ne and In_d at 400 eV": 1.387, "Ne_GW and In_sv_GW at 900 eV": 1.349}}]}, "run_times": ["a free atom's levels in PySCF, in r²SCAN and then Hartree–Fock, to choose its frozen core, 2 runs (1 atoms): 2 to 3 s each on 16 vCPUs (AMD EPYC).", "all-electron runs of a free atom in PySCF: a search of its configurations in r²SCAN, and then LDA, PBE0, ωB97M-V, Hartree–Fock, MP2 and CCSD(T), 2 runs (1 atoms): 15 to 30 s each on 16 vCPUs (AMD EPYC, Intel Xeon).", "all-electron runs of the pair at each distance in PySCF: a search of its configurations in r²SCAN, and then LDA, PBE0, ωB97M-V, Hartree–Fock, MP2 and CCSD(T) (2 atoms): 1,178 s on 32 vCPUs (AMD EPYC).", "a search of the pair's configurations, in all-electron Hartree–Fock in PySCF (2 atoms): 166 s on 16 vCPUs (Intel Xeon).", "all-electron r²SCAN single points without spin in PySCF, of the pair and its atoms (2 atoms): 55 s on 16 vCPUs (AMD EPYC)."]}